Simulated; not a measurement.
{"material": "Ni(001) on ZnF₂(100) (rutile structure)", "family": "metal films on oxides and halides", "design": {"metal": "Ni(001)", "substrate": "ZnF2(100)"}, "interface": "Ni(001) on ZnF₂(100) (rutile structure)", "metal_structure": "fcc", "model": "A clean film on a clean face, at 0 K. It is strained to a common cell with at least six of its atoms to a layer, and never to a smaller one or a multiple of that, even where the two lattices match, so it usually meets the face at many different sites. The work of adhesion is the work to part them, or twice the metal's surface energy if that is less. The contact angle follows from it by the Young–Dupré equation.", "method": "r²SCAN+rVV10 with PAW at 450 eV, in the DFT code. The learned potential PET-MAD searched for the face's reconstruction and the film's placing, and DFT relaxed the lowest that it found, with the ceramic's lower half held and the film's outer layers rigid. There is no dipole correction. Each material's crystal and surface energy, and an insulator's band edges, were calculated once beforehand, and aren't among this design's timed runs.", "check_against_measurements": {"summary": "The work of adhesion was compared with published wetting, mostly read at second hand (Harding 1970, Ogino 1973, Li 1992, Gladkikh 2015, and others). Nearly all is of liquid drops, whose works were divided by 0.78, the median ratio of the liquids' measured tensions to the calculated surface energies. On 46 pairs, changes were 0.73 J/m² off, against 0.84 for predicting none, but changes of substrate alone were no better than predicting none, and Fe, Co and Ni on silica came out about 1 J/m² too low. So the least change is supported only for a change of metal. A single contact angle, fitted to all pairs, does better, at 0.60. Pairs that reacted in the laboratory were left out, though some are allowed here, such as Ti on MgO. The angle was not scored, and the height and the barrier are unchecked. Three pairs that were found later, on Y₂O₃ and BaTiO₃, were missed by 0.4 to 0.6 J/m², and leave those figures nearly as they are. Only 16 of the listed crystals were compared, so the rest are unchecked, as are films of Sb, Bi and compounds.", "properties": {"work of adhesion": {"bar": "missed, with an error in a change of 0.73 J/m² where at most 0.45 was allowed, and 73% of signs right where 80% were needed", "least_change_taken_as_resolved": "0.8 J/m²"}}, "failed": {"a work of adhesion's change between two substrates": "an error in a change of 0.68 J/m², against a bar of 0.45 and 0.60 for predicting no change"}}, "warnings": ["The pair was screened for reactions by a potential with no spin, which can miss this metal's."], "work_of_adhesion_J_per_m2": 1.14, "work_to_part_J_per_m2": 1.14, "work_to_part_before_sides_relax_J_per_m2": 3.23, "work_to_part_by_PET_MAD_J_per_m2": 0.66, "given_back_as_sides_relax_J_per_m2": {"film": 0.11, "ceramic": 1.98}, "contact_angle_degrees": 127, "metal_surface_energy_J_per_m2": 2.91, "ceramic_surface_energy_mean_of_both_faces_J_per_m2": 0.8, "first_layer_above_highest_ceramic_atom_angstrom": 1.48, "first_layer_to_nearest_ceramic_atom": {"Ni–F": {"least_angstrom": 1.91, "mean_angstrom": 2.36, "film_atoms": 12, "film_atoms_near_the_least": 8, "near_means_within_angstrom": 0.35}, "Ni–Zn": {"least_angstrom": 2.43, "mean_angstrom": 2.77, "film_atoms": 12, "film_atoms_near_the_least": 7, "near_means_within_angstrom": 0.35}}, "in_the_top_angstrom_of_a_cell_of_the_bare_face": "1 F and 1 Zn", "area_angstrom2": 73.0, "film_principal_strains": [0.0069, 0.0058], "angle_as_laid_between_film_shortest_in_plane_bond_and_face_shortest_repeat_degrees": 18.5, "k_mesh": [4, 3, 1], "electron_barrier_with_HSE06_edges_eV": 1.76, "ceramic_HSE06_gap_on_its_mesh_eV": 6.19, "barrier_range_over_the_middle_atoms_eV": 0.4, "barrier_definition": "The bulk's HSE06 conduction edge, lined up on the electrostatic potential at the slab's middle atoms, less the slab's r²SCAN+rVV10 Fermi level. The range is the span of those atoms' line-ups. That span is between single sites of a thin, relaxed slab, and isn't the mean's error. In 173 test designs the innermost atoms alone moved the mean by at most about 0.25 eV.", "bulk_HSE06_and_r2SCAN_edges_seconds_on_16_CPUs": 20, "crystals": ["ZnF₂ is indexed in P42/mnm, with a = 4.683 Å, c = 3.118 Å, as DFT relaxed it. It started from the Crystallography Open Database's entry 2103615, which PET-MAD relaxed first."], "structure_relaxed_by_PET_MAD": {"cell_angstrom": [[-4.683, -6.237, 0.0], [9.366, -3.118, 0.0], [0.0, 0.0, 26.67]], "elements": ["F", "F", "F", "F", "F", "Zn", "Zn", "Zn", "Zn", "Zn", "F", "F", "F", "F", "F", "F", "F", "F", "F", "F", "Zn", "Zn", "Zn", "Zn", "Zn", "F", "F", "F", "F", "F", "F", "F", "F", "F", "F", "Zn", "Zn", "Zn", "Zn", "Zn", "F", "F", "F", "F", "F", "F", "F", "F", "F", "F", "Zn", "Zn", "Zn", "Zn", "Zn", "F", "F", "F", "F", "F", "Ni", "Ni", "Ni", "Ni", "Ni", "Ni", "Ni", "Ni", "Ni", "Ni", "Ni", "Ni", "Ni", "Ni", "Ni", "Ni", "Ni", "Ni", "Ni", "Ni", "Ni", "Ni", "Ni", "Ni", "Ni", "Ni", "Ni", "Ni", "Ni", "Ni", "Ni", "Ni", "Ni", "Ni", "Ni", "Ni", "Ni", "Ni", "Ni", "Ni", "Ni", "Ni", "Ni", "Ni", "Ni", "Ni", "Ni", "Ni"], "positions_angstrom": [[1.719, -6.24, 5.5], [-2.964, -6.24, 5.5], [1.719, -3.122, 5.5], [6.402, -6.24, 5.5], [6.402, -3.122, 5.5], [2.293, -4.681, 6.48], [-2.39, -4.681, 6.48], [2.293, -1.563, 6.48], [6.976, -4.681, 6.48], [2.293, -7.799, 6.48], [3.378, -6.238, 7.346], [-1.305, -6.238, 7.346], [3.378, -3.12, 7.346], [-1.305, -3.12, 7.346], [8.061, -3.12, 7.346], [0.972, -4.678, 7.964], [5.655, -7.797, 7.964], [0.972, -1.56, 7.964], [5.655, -4.678, 7.964], [0.972, -7.797, 7.964], [4.681, -6.237, 8.852], [-0.002, -6.237, 8.852], [4.681, -3.119, 8.852], [-0.002, -3.119, 8.852], [9.364, -3.119, 8.852], [3.76, -4.678, 9.776], [-0.923, -4.678, 9.776], [3.76, -1.559, 9.776], [-0.923, -1.559, 9.776], [3.76, -7.796, 9.776], [1.419, -6.24, 10.425], [-3.343, -6.255, 10.392], [1.445, -3.105, 10.356], [6.006, -6.24, 10.352], [6.062, -3.094, 10.337], [2.472, -4.663, 11.247], [-2.416, -4.674, 11.185], [2.379, -1.592, 11.231], [6.976, -4.662, 11.159], [2.397, -7.791, 11.252], [3.314, -6.22, 12.313], [-1.388, -6.221, 12.006], [3.305, -3.12, 12.338], [-1.416, -3.115, 11.987], [8.058, -3.158, 11.996], [0.961, -4.541, 12.553], [5.608, -7.731, 12.86], [1.036, -1.497, 12.841], [5.634, -4.686, 12.738], [0.903, -7.936, 12.699], [4.705, -6.13, 13.858], [0.115, -6.201, 13.256], [4.806, -3.181, 13.829], [-0.029, -3.08, 13.4], [9.298, -3.086, 13.561], [1.645, -6.009, 14.57], [-1.012, -4.648, 14.189], [3.564, -1.036, 14.486], [-1.202, -1.703, 14.247], [3.074, -8.295, 14.289], [-3.077, -9.306, 16.097], [-2.399, -6.994, 16.011], [-6.304, -10.848, 16.02], [-0.78, -10.131, 15.99], [0.009, -7.878, 16.019], [-3.892, -11.571, 16.135], [1.474, -10.92, 15.969], [2.338, -8.615, 16.003], [-1.475, -12.403, 15.955], [-5.381, -8.505, 16.052], [4.752, -9.29, 16.144], [0.781, -13.226, 16.056], [-4.683, -10.079, 17.726], [-3.865, -7.747, 17.748], [-3.072, -5.396, 17.737], [-2.301, -10.879, 17.743], [-1.527, -8.547, 17.738], [-0.764, -6.208, 17.714], [0.01, -11.656, 17.716], [0.815, -9.312, 17.698], [1.582, -6.989, 17.704], [2.352, -12.414, 17.713], [3.116, -10.103, 17.723], [3.897, -7.741, 17.726], [-3.103, -9.314, 19.437], [-2.322, -6.975, 19.437], [-6.225, -10.873, 19.437], [-0.762, -10.093, 19.437], [0.019, -7.754, 19.437], [-3.883, -11.652, 19.437], [1.58, -10.873, 19.437], [2.36, -8.534, 19.437], [-1.542, -12.432, 19.437], [-5.444, -8.534, 19.437], [4.702, -9.314, 19.437], [0.8, -13.212, 19.437], [-4.664, -10.093, 21.17], [-3.884, -7.754, 21.17], [-3.103, -5.416, 21.17], [-2.322, -10.873, 21.17], [-1.542, -8.534, 21.17], [-0.762, -6.195, 21.17], [0.019, -11.652, 21.17], [0.799, -9.314, 21.17], [1.58, -6.975, 21.17], [2.36, -12.432, 21.17], [3.141, -10.093, 21.17], [3.921, -7.754, 21.17]]}, "structure_relaxed_by_DFT": {"cell_angstrom": [[-4.683, -6.237, 0.0], [9.366, -3.118, 0.0], [0.0, 0.0, 26.67]], "elements": ["F", "F", "F", "F", "F", "Zn", "Zn", "Zn", "Zn", "Zn", "F", "F", "F", "F", "F", "F", "F", "F", "F", "F", "Zn", "Zn", "Zn", "Zn", "Zn", "F", "F", "F", "F", "F", "F", "F", "F", "F", "F", "Zn", "Zn", "Zn", "Zn", "Zn", "F", "F", "F", "F", "F", "F", "F", "F", "F", "F", "Zn", "Zn", "Zn", "Zn", "Zn", "F", "F", "F", "F", "F", "Ni", "Ni", "Ni", "Ni", "Ni", "Ni", "Ni", "Ni", "Ni", "Ni", "Ni", "Ni", "Ni", "Ni", "Ni", "Ni", "Ni", "Ni", "Ni", "Ni", "Ni", "Ni", "Ni", "Ni", "Ni", "Ni", "Ni", "Ni", "Ni", "Ni", "Ni", "Ni", "Ni", "Ni", "Ni", "Ni", "Ni", "Ni", "Ni", "Ni", "Ni", "Ni", "Ni", "Ni", "Ni", "Ni", "Ni", "Ni"], "positions_angstrom": [[1.719, -6.24, 5.5], [-2.964, -6.24, 5.5], [1.719, -3.122, 5.5], [6.402, -6.24, 5.5], [6.402, -3.122, 5.5], [2.293, -4.681, 6.48], [-2.39, -4.681, 6.48], [2.293, -1.563, 6.48], [6.976, -4.681, 6.48], [2.293, -7.799, 6.48], [3.378, -6.238, 7.346], [-1.305, -6.238, 7.346], [3.378, -3.12, 7.346], [-1.305, -3.12, 7.346], [8.061, -3.12, 7.346], [0.972, -4.678, 7.964], [5.655, -7.797, 7.964], [0.972, -1.56, 7.964], [5.655, -4.678, 7.964], [0.972, -7.797, 7.964], [4.681, -6.237, 8.852], [-0.002, -6.237, 8.852], [4.681, -3.119, 8.852], [-0.002, -3.119, 8.852], [9.364, -3.119, 8.852], [3.76, -4.678, 9.776], [-0.923, -4.678, 9.776], [3.76, -1.559, 9.776], [-0.923, -1.559, 9.776], [3.76, -7.796, 9.776], [1.411, -6.25, 10.367], [-3.324, -6.219, 10.312], [1.475, -3.109, 10.237], [6.07, -6.224, 10.283], [6.109, -3.109, 10.272], [2.428, -4.659, 11.219], [-2.386, -4.63, 11.201], [2.297, -1.582, 11.189], [7.011, -4.668, 11.206], [2.402, -7.818, 11.252], [3.291, -6.22, 12.209], [-1.421, -6.235, 11.912], [3.235, -3.095, 12.258], [-1.379, -3.085, 12.046], [8.095, -3.167, 11.976], [0.883, -4.492, 12.446], [5.589, -7.713, 12.718], [0.9, -1.502, 12.699], [5.491, -4.658, 12.561], [0.847, -7.929, 12.569], [4.695, -6.135, 13.72], [0.094, -6.184, 13.118], [4.72, -3.158, 13.719], [0.013, -3.061, 13.598], [9.348, -3.057, 13.586], [1.652, -5.982, 14.383], [-1.076, -4.736, 14.062], [3.508, -1.067, 14.304], [-1.819, -1.776, 14.277], [3.026, -8.249, 14.124], [-3.191, -9.304, 15.907], [-2.516, -6.954, 15.783], [-6.376, -10.819, 15.883], [-0.854, -10.101, 15.885], [-0.052, -7.833, 15.87], [-3.984, -11.587, 15.948], [1.396, -10.885, 15.678], [2.255, -8.563, 15.848], [-1.547, -12.394, 15.782], [-5.432, -8.457, 15.85], [4.65, -9.27, 16.015], [0.699, -13.228, 15.936], [-4.759, -10.063, 17.574], [-3.951, -7.74, 17.595], [-3.154, -5.386, 17.604], [-2.392, -10.858, 17.575], [-1.629, -8.524, 17.566], [-0.859, -6.194, 17.558], [-0.063, -11.646, 17.564], [0.728, -9.312, 17.566], [1.492, -6.972, 17.566], [2.277, -12.387, 17.563], [3.034, -10.083, 17.573], [3.806, -7.724, 17.587], [-3.187, -9.297, 19.314], [-2.407, -6.958, 19.314], [-6.309, -10.856, 19.314], [-0.846, -10.076, 19.314], [-0.065, -7.738, 19.314], [-3.968, -11.636, 19.314], [1.496, -10.856, 19.314], [2.276, -8.517, 19.314], [-1.626, -12.415, 19.314], [-5.529, -8.517, 19.314], [4.618, -9.297, 19.314], [0.715, -13.195, 19.314], [-4.748, -10.076, 21.047], [-3.968, -7.738, 21.047], [-3.187, -5.399, 21.047], [-2.407, -10.856, 21.047], [-1.626, -8.517, 21.047], [-0.846, -6.178, 21.047], [-0.065, -11.636, 21.047], [0.715, -9.297, 21.047], [1.496, -6.958, 21.047], [2.276, -12.415, 21.047], [3.057, -10.076, 21.047], [3.837, -7.738, 21.047]]}, "notes_on_the_results": {"warnings": ["Relaxed from where they part, the two sides would give 1.31 J/m². The work to part is less, since a side lies lower when it's relaxed as it was first made."]}, "run_times": ["search of a film's placings with PET-MAD (108 atoms): 142 s on 16 vCPUs (AMD EPYC).", "r²SCAN+rVV10 relaxation of a slab (108 atoms): 943 s on 60 vCPUs (Intel Xeon).", "r²SCAN+rVV10 relaxation of a slab, 4 runs (48 to 60 atoms): 34 to 781 s each on 16 vCPUs (AMD EPYC, Intel Xeon).", "r²SCAN+rVV10 levels of a slab (108 atoms): 217 s on 60 vCPUs (AMD EPYC)."]}